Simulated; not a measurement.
{"formula": "Sr2Pt3InSi4", "space_group": "P-4m2", "property": "Bader charges", "method": {"name": "r²SCAN, with Bader's analysis of the density", "program": "our DFT code", "known_error": "In our tests on over 100 crystals, our DFT code's and VASP's mean charges of an element differed by 0.01 e in the median, and by about 0.3 e at most, in perchlorates, where our DFT code's match a calculation with all the electrons."}, "notes": ["Sites are numbered by element in the order of the structure's list, and are given only where an element's atoms differ by 0.05 e or more.", "A Bader charge is not an oxidation state: in a salt it's usually smaller, and in an alloy it also counts how the atoms share the space.", "Our own script averages the atoms' charges, and gives any maximum of the density on a bond between two like atoms of a non-metal or metalloid to those atoms.", "Electrons between the atoms, as in an electride, count as an atom's unless the density has a maximum there.", "The values leave out spin–orbit coupling."], "structure": {"cell": {"a": 4.303, "c": 10.362}, "sites": [["Sr", "2g", 0, 0.5, 0.259], ["Pt", "1a", 0, 0, 0], ["Pt", "2g", 0, 0.5, 0.6144], ["In", "1b", 0.5, 0.5, 0], ["Si", "1c", 0.5, 0.5, 0.5], ["Si", "1d", 0, 0, 0.5], ["Si", "2g", 0, 0.5, 0.8493]], "relaxed_in": "r²SCAN", "starting_structure": "a calculated one from the Alexandria database"}, "values": {"mean_charges_e": {"Sr": 1.38, "Pt": -1.63, "In": 0.37, "Si": 0.44}, "charges_of_unlike_sites_e": {"Pt1": -1.17, "Pt2": -1.85, "Si1": 0.9, "Si2": 0.87, "Si3": -0.01}, "mean_basin_volumes_Å3": {"Sr": 17.1, "Pt": 25.6, "In": 19.1, "Si": 15.4}}, "ground_state": {"method": "r²SCAN", "program": "our DFT code", "energy_above_hull_meV_per_atom": 36, "magnetic_order": "none"}, "run_times": {"this_property": ["Our DFT code, r²SCAN single point with Bader charges (10 atoms, 486 k-points): 34 s on 4 vCPUs (AMD EPYC)."]}}